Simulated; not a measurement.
{"title": "On HfF₄(-111), Hacac hands one acac to one Hf atom, and leaves with one of the surface's halogen atoms", "sort": "barrier of a ligand exchange", "process": "A model of a step in thermal atomic layer etching. Materials and reagents are varied systematically, so this pair needn't be a known or workable etch.", "equation": "F* + Hacac → acac* + HF", "notation": "A star marks what is bound to the surface. Each gas is the one written molecule, though some would condense or form dimers, as those of Al and Ga do strongly. acac is acetylacetonate.", "surface": "HfF₄(-111). The reacting atom is one of the top Hf atoms, chosen for its low coordination. It starts with 6 F as neighbours, of which 2 F are terminal. Only paths that hand the ligand to that atom were searched.", "series": [{"series": "On fluorides and fluorinated surfaces, Hacac hands one acac to a metal atom, and leaves with one of the surface's halogen atoms", "what_changes": "the surface", "here": "HfF₄(-111)"}, {"series": "On surfaces of HfF₄, Hacac hands one acac to a metal atom, and leaves with one of the surface's halogen atoms", "what_changes": "the face or the site", "here": "HfF₄(-111)"}, {"series": "On HfF₄(-111), HL hands one L to one Hf atom, and leaves with one of the surface's halogen atoms", "what_changes": "the ligand L", "here": "acac"}], "method": {"slab": "The slab was cut from the crystal, at r²SCAN+rVV10's lattice, as a stoichiometric and nonpolar one whose ending the learned potential PET-MAD chose. Both its sides were relaxed in r²SCAN+rVV10 before its lowest atoms were held. For this record DFT relaxed all but the 69 held atoms of the slab's 195 (Hf₃₉F₁₅₆), in a periodic cell of 12.51 by 15.25 Å at 111° (1.78 nm²) that is 30 Å high.", "dft": "Plane-wave PAW DFT, with a cutoff of 570 eV (around which the plane waves fade out), the Γ point alone, Gaussian smearing of 0.02 eV and a dipole correction. Each gas is one molecule in a box, at the same cutoff. Structures were converged on r²SCAN+rVV10's own forces, to 0.03 eV/Å unless a doubt says otherwise, by our optimiser, in which a learned potential only chooses the next point. Each energy is then a single point with a search for lower electronic states, magnetic ones included. The values in HSE06-D3(BJ), rev-vdW-DF2, RPBE and ωB97M-V are such single points on r²SCAN+rVV10's structures, and not those methods' own minima or saddles. RPBE has no dispersion term, so can put a state that dispersion binds, as it does a large adsorbed molecule, far too high.", "search": "Paths were searched with the potential PET-MAD (PET-MAD-S 1.6, learned from r²SCAN without spin), with D3(BJ) added. From 28 choices of reacting atoms it relaxed 224 poses with the bonds half made, tried to climb from 42 of them to saddles, and drove the bonds from 20 other starts, and found 7 paths, repeats included. The choices were of these sorts: H goes to a terminal F of the same Hf atom; H goes to a bridging F of the same Hf atom; H goes to a terminal F that isn't bonded to that Hf atom; H goes to a bridging F that isn't bonded to that Hf atom. 2 of the lowest paths were then tried in DFT. The record gives one that runs downhill from the gas if there is one, and otherwise the lowest, preferring those without side reactions. Each saddle has a negative curvature in DFT, and was followed down on both sides. A lower path, or another reaction altogether, may exist. Any barrier between the gas and the path's start wasn't searched for in DFT. Where a path's products lie above its saddle, it was ranked mostly by their energy in the potential. The potential also searched for deeper bound states, from about 30 starts in which the ligand had already passed. By the potential, none was deep enough for its rise to the products to exceed the path's largest.", "zero_point_terms": "They are harmonic, from the vibrations of 12 atoms at and around the reacting bonds, with all the others held. None is given for a value whose free molecule isn't wholly among those atoms.", "warnings": "The optimiser's points go through the program's interface for dynamics, which can warn of a trajectory's energy whenever the search jumps to an unrelated structure. A real change of electronic state at a given structure shows against its single point, and is then listed as a doubt."}, "known_errors": ["This sort missed our check against the temperatures at which chlorosilanes begin to exchange Cl for F on fluoride powders, which tests only an order. Over 14 cases, the path's highest point over the free reagent in r²SCAN+rVV10 put 16 of 22 like pairs (73%) in the measured order, where the mark was 75% and chance gives 50%. No other reagent or sort of surface was tested. Si(CH₃)₄, which doesn't react, lay above SiCl₄ on 5 of the 5 fluorides that have both values, where the mark was 5 of 6. No single step's measured barrier was found.", "A search with twice the effort and another seed led DFT to a highest saddle or a product over 0.1 eV lower in 8 of 28 repeated cases (by up to 1.19 eV), and to another sort of outcome in 3. On bare oxides alone, it found a lower one in 4 of 7. A finer k-mesh changed 14 cases' energies by 0.003 eV on average (0.4% of their mean size), and by at most 0.01.", "Molecules and crystals passed our check of the changes between like cases, against measured or tabulated enthalpies, which include the vibrations that these energies lack. r²SCAN+rVV10's mean errors, with their shares of the enthalpies' mean size, were 0.17 eV (5%) for 19 sublimations of halides, 0.10 eV (9%) for 13 gaseous dimers and adducts, 0.31 eV (33%) for 9 gas reactions that each exchange two to four F for Cl (half of it from InF₃ alone) and 0.33 eV (35%) for 4 reactions that form gaseous acetylacetonates. In the first two groups its values mostly lie above the enthalpies. On r²SCAN+rVV10's structures the four shares were 4, 8, 50 and 52% in HSE06-D3(BJ); 11, 10, 39 and 46% in rev-vdW-DF2; 43, 42, 41 and 53% in RPBE; 4, 5, 35 and 24% in ωB97M-V.", "Energies are electronic ones, extrapolated to no smearing, with no zero-point, thermal or entropy terms and no spin–orbit coupling. They hold for this slab and coverage, and the slab's size wasn't varied for this case."], "reacting_bonds": {"site_and_mechanism": "H goes to a terminal F of the same Hf atom", "bonds_to_form": ["O197–Hf13", "H196–F174"], "bonds_to_break": ["H196–O203"], "bonds_free_to_break_or_stay": ["F174–Hf13"]}, "outcome": "One saddle was found on the path.", "values": [{"quantity": "barrier", "definition": "The energy of the saddle less that of the adsorbed complex. The path itself starts 0.12 eV above the latter, and no barrier between those two was calculated.", "eV": {"r²SCAN+rVV10": 0.89, "HSE06-D3(BJ)": 0.94, "rev-vdW-DF2": 0.89, "RPBE": 0.71, "ωB97M-V": 0.91}, "agreement": "The slab's 4 methods with dispersion span 0.05 eV, or 6% of r²SCAN+rVV10's value.", "zero_point_term_to_add_eV": {"r²SCAN+rVV10": -0.1}}, {"quantity": "saddle's energy from the gas", "definition": "The energy of the saddle less that of the reactants apart. It's negative where the saddle lies below the gas's level.", "eV": {"r²SCAN+rVV10": -0.86, "HSE06-D3(BJ)": -0.65, "rev-vdW-DF2": -0.53, "RPBE": 0.58, "ωB97M-V": -0.8}, "agreement": "The slab's 4 methods with dispersion agree on the sign, and span 0.33 eV, or 38% of r²SCAN+rVV10's value. RPBE, without dispersion, has the opposite sign to r²SCAN+rVV10."}, {"quantity": "reverse barrier", "definition": "The energy of the saddle less that of the path's end.", "eV": {"r²SCAN+rVV10": 0.56, "HSE06-D3(BJ)": 0.6, "rev-vdW-DF2": 0.55, "RPBE": 0.57, "ωB97M-V": 0.63}, "agreement": "The slab's 4 methods with dispersion span 0.08 eV, or 14% of r²SCAN+rVV10's value.", "zero_point_term_to_add_eV": {"r²SCAN+rVV10": -0.06}}, {"quantity": "adsorption energy", "definition": "The energy of the adsorbed complex less that of the reactants apart. It's negative where the gas binds, before it reacts. Only places near the reacting sites were searched.", "eV": {"r²SCAN+rVV10": -1.75, "HSE06-D3(BJ)": -1.59, "rev-vdW-DF2": -1.42, "RPBE": -0.13, "ωB97M-V": -1.71}, "agreement": "The slab's 4 methods with dispersion agree on the sign, and span 0.33 eV, or 19% of r²SCAN+rVV10's value. RPBE, without dispersion, has the same sign as r²SCAN+rVV10."}, {"quantity": "reaction energy", "definition": "The energy of the products apart less that of the reactants apart. It's negative where the step releases energy. The surface after was relaxed from this path's end, and may not be in its lowest form.", "eV": {"r²SCAN+rVV10": -0.87, "HSE06-D3(BJ)": -0.9, "rev-vdW-DF2": -0.68, "RPBE": -0.02, "ωB97M-V": -0.95}, "agreement": "The slab's 4 methods with dispersion agree on the sign, and span 0.27 eV, or 31% of r²SCAN+rVV10's value."}, {"quantity": "reaction energy before anything leaves", "definition": "The energy of the path's end less that of the reactants apart.", "eV": {"r²SCAN+rVV10": -1.42, "HSE06-D3(BJ)": -1.25, "rev-vdW-DF2": -1.07, "RPBE": 0.01, "ωB97M-V": -1.43}, "agreement": "The slab's 4 methods with dispersion agree on the sign, and span 0.36 eV, or 25% of r²SCAN+rVV10's value."}, {"quantity": "desorption energy of what leaves", "definition": "The energy of the products apart less that of the path's end. It includes the surface's relaxation afterwards, and no barrier to it was searched for.", "eV": {"r²SCAN+rVV10": 0.55, "HSE06-D3(BJ)": 0.35, "rev-vdW-DF2": 0.39, "RPBE": -0.03, "ωB97M-V": 0.48}, "agreement": "The slab's 4 methods with dispersion agree on the sign, and span 0.20 eV, or 36% of r²SCAN+rVV10's value.", "zero_point_term_to_add_eV": {"r²SCAN+rVV10": -0.09}}], "rate_constants": {"about": "log₁₀ of rates in s⁻¹ over one saddle at one site, by harmonic transition-state theory. Each takes its method's energies, and r²SCAN+rVV10's quantum vibrations of the atoms that the zero-point terms cover, with those under 50 cm⁻¹ raised to that. The spread is that of the methods with dispersion. It isn't the whole error, since tunnelling, other paths, anharmonic motion and the other atoms' entropy are left out. None is given where a barrier is too low for the theory, or from a molecule that the method binds by under 3kT. They haven't been checked against measurements, and aren't rates of growth or etching.", "tables": [{"of": "From the adsorbed complex over the saddle. The molecule can desorb instead, so this doesn't rank gases by how readily they react.", "rates": [{"celsius": 150, "log10_per_second": {"r²SCAN+rVV10": 2.8, "HSE06-D3(BJ)": 2.2, "rev-vdW-DF2": 2.8, "RPBE": 5.0, "ωB97M-V": 2.6}, "spread_in_decades": 0.6}, {"celsius": 250, "log10_per_second": {"r²SCAN+rVV10": 4.6, "HSE06-D3(BJ)": 4.2, "rev-vdW-DF2": 4.6, "RPBE": null, "ωB97M-V": 4.5}, "spread_in_decades": 0.4}, {"celsius": 350, "log10_per_second": {"r²SCAN+rVV10": 5.8, "HSE06-D3(BJ)": 5.5, "rev-vdW-DF2": 5.8, "RPBE": null, "ωB97M-V": 5.7}, "spread_in_decades": 0.3}]}, {"of": "Backwards from the path's end over the saddle. The molecule can desorb instead, so this doesn't rank gases by how readily they react.", "rates": [{"celsius": 150, "log10_per_second": {"r²SCAN+rVV10": 6.0, "HSE06-D3(BJ)": 5.5, "rev-vdW-DF2": 6.1, "RPBE": null, "ωB97M-V": 5.2}, "spread_in_decades": 0.9}, {"celsius": 250, "log10_per_second": {"r²SCAN+rVV10": 7.1, "HSE06-D3(BJ)": 6.7, "rev-vdW-DF2": 7.2, "RPBE": null, "ωB97M-V": 6.4}, "spread_in_decades": 0.8}, {"celsius": 350, "log10_per_second": {"r²SCAN+rVV10": 7.8, "HSE06-D3(BJ)": 7.5, "rev-vdW-DF2": 7.9, "RPBE": null, "ωB97M-V": 7.3}, "spread_in_decades": 0.6}]}]}, "states": {"about": "All of these are r²SCAN+rVV10's, unless a key names another method. An atom's number is its place in the cell, and a bonded neighbour is any atom within about 1.3 times the sum of the covalent radii, which at a saddle can be a mere contact. Energies count from the surface before the step, with any arriving gas far away. An imaginary wavenumber is from DFT's curvature along a direction that the optimiser's model gave, so its size is a lower limit. Stiff vibrations are the harmonic ones above 1300 cm⁻¹, of the atoms around the reacting bonds alone. A slab's gap and edges are those of the whole thin slab at its k-points, surface states and underside included, so they aren't the material's own. Where a molecule has no bound empty level, its LUMO is a state of its box. The dipole is the whole cell's, and is positive where its positive end is on top.", "in_order": [{"state": "the surface before the step", "is": "a minimum", "lengths_Å": {"F174–Hf13": 1.88}, "bonded_neighbours_Å": {"Hf13": "F174 1.88, F175 1.88, F153 2.07, F76 2.08, F77 2.09, F82 2.13", "F174": "Hf13 1.88"}, "bader_charges_e": {"Hf13": 2.89, "F174": -0.68}, "gap_eV": {"r²SCAN+rVV10": 6.02, "HSE06-D3(BJ)": 7.61}, "band_edges_from_the_vacuum_eV": {"r²SCAN+rVV10": {"highest_filled": -10.51, "lowest_empty": -4.49}, "HSE06-D3(BJ)": {"highest_filled": -11.7, "lowest_empty": -4.09}}, "dipole_e_Å": -0.11}, {"state": "the arriving gas", "is": "a molecule of C₅H₈O₂", "lengths_Å": {"H196–O203": 1.03}, "stiff_vibrations_per_cm": [1336, 1555, 1634, 2609], "bonded_neighbours_Å": {"H196": "O203 1.03", "O197": "C198 1.25", "O203": "H196 1.03, C201 1.31"}, "bader_charges_e": {"H196": 0.64, "O197": -1.2, "O203": -1.2}, "homo_lumo_gap_eV": {"r²SCAN+rVV10": 4.08, "HSE06-D3(BJ)": 4.96}}, {"state": "the adsorbed complex", "is": "a minimum off the path, the lowest that was found with the gas whole, which may lie at another site", "energy_eV": -1.75, "lengths_Å": {"H196–O203": 0.99, "O197–Hf13": 2.1, "C198–Hf13": 3.16}, "stiff_vibrations_per_cm": [1342, 1484, 1505, 3296], "bonded_neighbours_Å": {"Hf13": "F175 1.89, F174 1.90, F77 2.14, F82 2.14, F76 2.18, F153 2.25, O197 2.10", "H196": "O203 0.99", "O197": "C198 1.30, Hf13 2.10", "C198": "O197 1.30, C200 1.39, C199 1.48", "O203": "H196 0.99, C201 1.31"}, "bader_charges_e": {"Hf13": 2.87, "H196": 0.65, "O197": -1.25, "C198": 0.76, "O203": -1.17, "sum over the atoms from the gas": 0.18}, "gap_eV": {"r²SCAN+rVV10": 3.61, "HSE06-D3(BJ)": 4.54}, "dipole_e_Å": 0.51}, {"state": "the path's start", "is": "a minimum", "energy_eV": -1.64, "lengths_Å": {"O197–Hf13": 2.08, "H196–F174": 1.86, "H196–O203": 0.98, "F174–Hf13": 1.93}}, {"state": "the saddle", "is": "a saddle", "energy_eV": -0.86, "lengths_Å": {"O197–Hf13": 2.07, "H196–F174": 1.21, "H196–O203": 1.13, "F174–Hf13": 2.17}, "angles_deg": {"F174–Hf13–O197": 77, "O203–H196–F174": 150, "Hf13–F174–H196": 80}, "imaginary_wavenumber_per_cm": 207, "stiff_vibrations_per_cm": [1448, 1540, 1650], "bonded_neighbours_Å": {"Hf13": "F175 1.89, F77 2.10, F76 2.12, F153 2.15, F174 2.17, F82 2.21, O197 2.07, O203 2.39, H196 2.29", "F174": "H196 1.21, Hf13 2.17", "H196": "O203 1.13, F174 1.21, Hf13 2.29", "O197": "C198 1.27, Hf13 2.07", "O203": "H196 1.13, C201 1.33, Hf13 2.39"}, "bader_charges_e": {"Hf13": 2.89, "F174": -0.74, "H196": 0.68, "O197": -1.24, "O203": -1.24}, "gap_eV": {"r²SCAN+rVV10": 3.77, "HSE06-D3(BJ)": 4.62}, "dipole_e_Å": 1.06}, {"state": "the path's end", "is": "a minimum", "energy_eV": -1.42, "lengths_Å": {"O197–Hf13": 2.03, "H196–F174": 0.94, "H196–O203": 2.81, "F174–Hf13": 2.92}, "stiff_vibrations_per_cm": [1352, 1536, 3590], "bonded_neighbours_Å": {"Hf13": "F175 1.89, F77 2.11, F76 2.14, F82 2.20, F153 2.21, O197 2.03, O203 2.06", "F174": "H196 0.94", "H196": "F174 0.94", "O197": "C198 1.29, Hf13 2.03", "O203": "C201 1.28, Hf13 2.06"}, "bader_charges_e": {"Hf13": 2.87, "F174": -0.77, "H196": 0.75, "O197": -1.23, "O203": -1.24}, "gap_eV": {"r²SCAN+rVV10": 3.4, "HSE06-D3(BJ)": 4.32}, "dipole_e_Å": 0.84, "other_bonds_since_the_reactants": "Hf13–O203 formed"}, {"state": "the surface after the step", "is": "a minimum", "lengths_Å": {"O197–Hf13": 2.04}, "stiff_vibrations_per_cm": [1339, 1526], "bonded_neighbours_Å": {"Hf13": "F175 1.89, F77 2.10, F76 2.16, F82 2.17, F153 2.18, O197 2.04, O203 2.05", "O197": "C198 1.29, Hf13 2.04", "O203": "C201 1.29, Hf13 2.05"}, "bader_charges_e": {"Hf13": 2.87, "O197": -1.24, "O203": -1.24}, "gap_eV": {"r²SCAN+rVV10": 3.48, "HSE06-D3(BJ)": 4.39}, "band_edges_from_the_vacuum_eV": {"r²SCAN+rVV10": {"highest_filled": -7.09, "lowest_empty": -3.61}, "HSE06-D3(BJ)": {"highest_filled": -7.59, "lowest_empty": -3.2}}, "dipole_e_Å": 0.76, "other_bonds_since_the_reactants": "Hf13–O203 formed"}, {"state": "the leaving gas", "is": "a molecule of HF", "lengths_Å": {"H196–F174": 0.92}, "stiff_vibrations_per_cm": [4093], "bonded_neighbours_Å": {"F174": "H196 0.92", "H196": "F174 0.92"}, "bader_charges_e": {"F174": -0.72, "H196": 0.72}, "homo_lumo_gap_eV": {"r²SCAN+rVV10": 9.74, "HSE06-D3(BJ)": 10.74}}]}, "structures": {"about": "Positions in Å of the reacting groups and the atoms that hold them, with the vacuum along +z. The minima and saddles are r²SCAN+rVV10's. The slab is periodic in its plane, so two bonded atoms may be printed a cell apart.", "the path's start": "Hf13 6.47 10.32 19.51; F76 5.37 11.84 18.36; F77 7.33 10.29 17.61; F82 4.89 9.45 18.27; F153 6.89 8.21 19.11; F174 7.45 11.98 19.72; F175 5.15 10.34 20.85; H196 9.01 11.47 20.59; O197 8.00 9.81 20.82; C198 8.79 9.10 21.53; C199 8.37 7.71 21.89; C200 10.01 9.61 21.97; C201 10.49 10.88 21.67; C202 11.80 11.36 22.19; O203 9.89 11.76 20.92; H204 8.88 7.36 22.79; H205 8.65 7.04 21.07; H206 7.29 7.65 22.01; H207 10.63 8.99 22.59; H208 12.51 11.42 21.36; H209 12.20 10.69 22.94; H210 11.68 12.37 22.59", "the saddle": "Hf13 6.52 10.33 19.44; F76 5.50 11.93 18.50; F77 7.24 9.98 17.50; F82 4.88 9.56 18.19; F153 6.81 8.21 19.19; F174 8.01 11.84 18.99; F175 5.21 10.01 20.77; H196 7.50 12.34 19.97; O197 8.08 9.84 20.70; C198 8.78 10.34 21.64; C199 10.02 9.60 21.99; C200 8.42 11.51 22.34; C201 7.40 12.36 21.98; C202 6.96 13.50 22.82; O203 6.76 12.27 20.82; H204 10.50 9.97 22.89; H205 10.71 9.69 21.14; H206 9.80 8.53 22.08; H207 8.98 11.75 23.24; H208 7.12 14.43 22.26; H209 7.48 13.54 23.77; H210 5.88 13.42 22.97", "the path's end": "Hf13 6.38 10.36 19.56; F76 5.54 12.04 18.53; F77 7.33 10.45 17.68; F82 4.88 9.66 18.11; F153 6.92 8.30 18.99; F174 8.33 12.50 19.19; F175 5.16 9.45 20.67; H196 8.09 13.38 19.44; O197 8.14 10.00 20.52; C198 8.79 10.53 21.49; C199 10.11 9.92 21.79; C200 8.30 11.61 22.22; C201 7.08 12.22 21.94; C202 6.59 13.38 22.74; O203 6.31 11.85 20.98; H204 10.58 10.36 22.66; H205 10.75 10.04 20.91; H206 9.98 8.84 21.93; H207 8.89 11.99 23.04; H208 6.50 14.25 22.08; H209 7.25 13.62 23.57; H210 5.58 13.16 23.11"}, "run_times": ["search for a molecule's low forms with the learned potential OrbMol-v2, 2 runs (2 to 15 atoms): 16 to 105 s each on 8 vCPUs (AMD EPYC).", "search for the step's paths with the learned potential PET-MAD and D3(BJ) (210 atoms): 11,150 s on 16 vCPUs (AMD EPYC).", "r²SCAN+rVV10 relaxation, with the learned potential PET-MAD choosing the steps, 9 runs (195 to 210 atoms): 158 to 600 s each on 16 vCPUs (AMD EPYC, AMD EPYC 9755, Intel Xeon).", "r²SCAN+rVV10 single point, with a search for lower electronic states, 12 runs (195 to 210 atoms): 388 to 793 s each on 16 vCPUs (AMD EPYC, AMD EPYC 9755, Intel Xeon, Intel Xeon 6975P-C).", "r²SCAN+rVV10 relaxation of a molecule in the DFT code, with the learned potential PET-MAD choosing the steps, 3 runs (2 to 15 atoms): 14 to 29 s each on 8 vCPUs (AMD EPYC, AMD EPYC 9755).", "r²SCAN+rVV10 single point of a molecule in the DFT code, with a search for lower electronic states, 5 runs (2 to 15 atoms): 14 to 48 s each on 8 vCPUs (AMD EPYC, Intel Xeon Platinum 8488C).", "r²SCAN+rVV10 search for saddles and their ends in the DFT code, with the learned potential PET-MAD choosing the steps (210 atoms): 3,061 s on 16 vCPUs (Intel Xeon 6975P-C).", "rev-vdW-DF2 single point of a molecule in the DFT code, with a search for lower electronic states, 4 runs (2 to 15 atoms): 14 to 31 s each on 8 vCPUs (AMD EPYC).", "RPBE single point of a molecule in the DFT code, with a search for lower electronic states, 4 runs (2 to 15 atoms): 8 to 18 s each on 8 vCPUs (AMD EPYC).", "HSE06-D3(BJ) single point of a molecule in the DFT code, with a search for lower electronic states, 3 runs (2 to 15 atoms): 13 to 35 s each on 8 vCPUs (AMD EPYC).", "ωB97M-V single point of a molecule in the DFT code, with a search for lower electronic states, 3 runs (2 to 15 atoms): 36 to 111 s each on 8 vCPUs (AMD EPYC).", "rev-vdW-DF2 single point, with a search for lower electronic states, 3 runs (195 to 208 atoms): 170 to 341 s each on 16 vCPUs (AMD EPYC 9755, Intel Xeon).", "RPBE single point, with a search for lower electronic states, 3 runs (195 to 208 atoms): 140 to 342 s each on 16 vCPUs (AMD EPYC 9755, Intel Xeon).", "HSE06-D3(BJ) single point, with a search for lower electronic states, 2 runs (195 to 208 atoms): 32 to 39 s each on one H100.", "ωB97M-V single point, with a search for lower electronic states, 2 runs (195 to 208 atoms): 116 to 140 s each on one H100.", "rev-vdW-DF2 single points on 4 structures in the DFT code, with a search for lower electronic states (210 atoms): 922 s on 16 vCPUs (Intel Xeon).", "RPBE single points on 4 structures in the DFT code, with a search for lower electronic states (210 atoms): 445 s on 16 vCPUs (AMD EPYC).", "HSE06-D3(BJ) single points on 4 structures in the DFT code, with a search for lower electronic states (210 atoms): 169 s on one H100.", "ωB97M-V single points on 4 structures in the DFT code, with a search for lower electronic states (210 atoms): 490 s on one H100.", "r²SCAN+rVV10 force constants by finite differences in the DFT code, 5 runs (195 to 210 atoms): 1,322 to 2,910 s each on 16 vCPUs (AMD EPYC, AMD EPYC 9755, Intel Xeon).", "r²SCAN+rVV10 force constants by finite differences in the DFT code, 2 runs (2 to 15 atoms): 41 to 205 s each on 8 vCPUs (AMD EPYC).", "search for bound states with the learned potential PET-MAD and D3(BJ) (210 atoms): 560 s on 16 vCPUs (Intel Xeon).", "HSE06-D3(BJ) single point, with a search for lower electronic states (195 atoms): 31 s on one H200.", "ωB97M-V single point, with a search for lower electronic states (195 atoms): 111 s on one H200.", "search for low forms with the learned potential PET-MAD and D3(BJ) (208 atoms): 4,726 s on 16 vCPUs (AMD EPYC).", "r²SCAN+rVV10 relaxation of a molecule in the DFT code, with the learned potential OrbMol-v2 choosing the steps, 2 runs (2 to 15 atoms): 12 to 28 s each on 16 vCPUs (AMD EPYC).", "HSE06-D3(BJ) single point of a molecule in the DFT code, with a search for lower electronic states (15 atoms): 13 s on one H200.", "ωB97M-V single point of a molecule in the DFT code, with a search for lower electronic states (15 atoms): 21 s on one H200."]}